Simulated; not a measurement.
{"formula": "AuIrS2", "space_group": "P2/c", "property": "spin–orbit splittings at the band edges", "method": {"name": "r²SCAN with spin–orbit coupling", "program": "dft", "known_error": "In our tests on 11 semiconductors with no atom heavier than tellurium, r²SCAN's split-off energies were typically 5% under the measured ones (in Carrier and Wei, arXiv:cond-mat/0403409), while its gaps are usually too narrow, and its spin splittings have had only one test against measurement (Sakano et al., arXiv:1205.3005)."}, "notes": ["The bands, and so the gap, were made self-consistent with spin–orbit coupling, with no atom moved.", "The crystal has an inversion, which with time reversal keeps every level twofold, so no band's spins are split.", "Coordinates of k are in the reciprocal axes of the conventional cell."], "values": {"r²SCAN_gap_without_the_coupling_eV": 0.68, "r²SCAN_gap_with_the_coupling_eV": 0.67, "valence_top_at": "zone-boundary point k = (0, 0.5, 0)", "conduction_bottom_at": "zone-boundary point k = (0, 0.5, 0)", "valence_spin_splitting_meV": 0, "valence_spin_splitting_coefficient_α_eV_Å": 0, "conduction_spin_splitting_meV": 0, "conduction_spin_splitting_coefficient_α_eV_Å": 0}, "structure": {"cell": {"a": 6.782, "b": 3.582, "c": 6.216, "beta": 98.38}, "sites": [["Au", "2a", 0, 0, 0], ["Ir", "2f", 0.5, 0.2491, 0.25], ["S", "4g", 0.3253, 0.2342, 0.5539]], "relaxed_in": "r²SCAN", "starting_structure": "a calculated one from the Alexandria database"}, "ground_state": {"method": "r²SCAN", "program": "dft", "energy_above_hull_meV_per_atom": 73, "magnetic_order": "none"}, "notes_on_the_results": {"notes": ["Without the coupling, neither edge is a threefold level that lies clear of the other bands, so no split-off energy is given.", "The remaining notes are on the crystal's structure and ground state.", "The crystal lies 73 meV per atom above another structure of this formula, one from OQMD in space group R-3m.", "At its size, the gap in r²SCAN is typically 20 to 40% too narrow, by our tests, and can be under half the real one."]}, "run_times": {"this_property": ["r²SCAN+SOC single point with band energies (8 atoms, 100 k-points, with a search for the band edges over many further k-points): 14 s on 16 vCPUs (Intel Xeon)."]}}